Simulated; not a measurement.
{"formula": "Ac3Al2RhO9", "space_group": "P-3m1", "property": "refractive index and optical absorption", "method": {"name": "r²SCAN by independent particles, moved to HSE06's gap, without excitons, local fields, phonons or spin–orbit coupling", "program": "dft", "known_error": "In our tests on 54 crystals with direct gaps over 1.2 eV, it missed the refractive index measured below the gap by 3% on average, while Abbe numbers were about a quarter too high, and absorption near the edge was often only half the measured."}, "notes": ["If this gap lies between the filled and the empty d levels of Rh, excitations within that shell can absorb light far below it.", "The onsets share the error of HSE06's gap. In our tests on 13 compounds of Ru, Rh or Os without moments, to which it gave under 2.3 eV, HSE06's gap was always wider than the measured one, by 0.35 eV on average.", "The remaining notes are on the crystal's structure and ground state.", "In our tests on compounds of Rh, Ir, Pd, Pt or Au with oxygen or a halogen, the gap in r²SCAN was typically 30 to 50% narrower than HSE06's, which may itself be too wide."], "structure": {"cell": {"a": 5.517, "c": 6.782}, "sites": [["Al", "2d", "1/3", "2/3", 0.3425], ["Rh", "1a", 0, 0, 0], ["Ac", "1b", 0, 0, 0.5], ["Ac", "2d", "1/3", "2/3", 0.8371], ["O", "3f", 0.5, 0, 0.5], ["O", "6i", 0.1723, 0.8277, 0.1756]], "relaxed_in": "r²SCAN", "starting_structure": "a calculated one from the Alexandria database"}, "values": {"refractive_index_at_long_wavelengths": 2.09, "electronic_permittivity": 4.35, "refractive_index_at_589_nm": 2.12, "refractive_index_at_589_nm_by_polarisation": {"across c": 2.12, "along c": 2.13}, "birefringence_at_long_wavelengths": 0.006, "birefringence_at_589_nm": 0.008, "abbe_number": 41, "onset_of_direct_absorption_at_1_per_μm_eV": 3.83, "onset_above_band_gap_eV": 0.16, "onset_of_direct_absorption_at_10_per_μm_eV": 5.71, "direct_absorption_at_589_nm_per_μm": 0, "efficiency_of_an_ideal_solar_cell_0.5_μm_thick_by_direct_absorption_percent": 0.3}, "ground_state": {"method": "r²SCAN", "program": "dft", "energy_above_hull_meV_per_atom": 3, "magnetic_order": "none"}, "notes_on_the_results": {"notes": ["Every transition is moved up by 1.51 eV, which makes the least direct gap 3.70 eV, as in HSE06. The band gap in HSE06 is 3.67 eV, and without phonons nothing is absorbed between the two.", "The transition across r²SCAN's least direct gap, at L, is forbidden or nearly so: its Kane energy 2|p|²/m is under 0.01 eV. The first transition at that point whose mean Kane energy is 1 eV or more lies 2.20 eV higher.", "Some polarisation reaches 1 per μm at 3.79 eV, and at 3.88 eV all of them do, a spread of 0.09 eV. By axis, it is first reached at 3.88 eV across c and 3.79 eV along c.", "Up to 11 eV, the mean ε₂, smoothed by 0.1 eV, has peaks of 0.38 at 4.4 eV, 3.3 at 6.2 eV, 3.6 at 7.8 eV and 6.4 at 9.3 eV."]}, "run_times": {"this_property": ["HSE06 single point with band energies (15 atoms, 4×4×4 k-mesh, bands at 3 k-points): 27 s on 16 vCPUs (AMD EPYC).", "r²SCAN single point with independent-particle optics, 2 runs (15 atoms, 100 k-points): 20 s (1 k-point for the optics, 62 empty bands) and 16 min (82 empty bands, k·p interpolation between the k-points) on 4 vCPUs (Intel Xeon).", "Together these used 73 vCPU-minutes."]}}